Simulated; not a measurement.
{"formula": "Zr2Co2Ni", "space_group": "C2/c", "property": "orbital make-up of the electronic states", "method": {"name": "r²SCAN, with Löwdin's projections of the states", "program": "our DFT code", "known_error": "In our tests on 61 crystals, our DFT code and VASP agreed within 0.05 eV on a centre and 1 point on a share nine times in ten, but another choice of orbitals often changes a share by 10 to 60% of itself, and typically moves a centre by 0.1 eV, or by 0.3 for an early metal's d and 0.7 for a metal's p."}, "notes": ["Our DFT code projects the states on free atoms' orbitals, made orthogonal by Löwdin's method, and our own script averages over energy, so counts and shares are approximate.", "A shell's centre is the mean energy of the middle 80% of its filled states, over all its element's atoms, and its marks are the means around their 10% and 90% points. Its count includes its share of the bonds, so a formally empty shell has one too.", "Energies are from the Fermi level, and states are counted down to −12 eV, or −17 for Zr 4d. A shell may have gaps between its marks, so its centre is a mean and needn't be a level. Weight in a distant band can pull a mark far out, and the centre too.", "Densities of states are of both spins, and are converged to about 5%, except beside narrow peaks and in dips. Those at the Fermi level are averaged over about 0.1 eV, so beside a steep edge they take in its tail.", "The rest of the states lies in shells that aren't named, such as most elements' outer s, or in no orbital, as between the atoms. Most metals' empty p shells aren't projected on, so their neighbours' counts and shares take in part of that weight.", "The remaining notes are on the crystal's structure and ground state.", "r²SCAN puts the magnetic metals Cr, Fe and Co too low in energy beside many of their compounds, so one that has been made can seem unstable, most of all where that element is among its competing phases.", "r²SCAN can give a metal moments that are too large, or that the real one lacks, and can choose the wrong order."], "values": {"filled_shells": {"Zr 4d": {"electrons_per_atom": 3.1, "centre_eV": -2.4, "lower_mark_eV": -4.3, "upper_mark_eV": -0.5}, "Co 3d": {"electrons_per_atom": 7.9, "centre_eV": -2.02, "lower_mark_eV": -3.5, "upper_mark_eV": -0.6}, "Ni 3d": {"electrons_per_atom": 8.8, "centre_eV": -2.0, "lower_mark_eV": -3.3, "upper_mark_eV": -0.7}}, "states_at_the_fermi_level_per_eV_per_atom": 0.84, "mean_states_per_eV_per_atom_in_ranges_from_the_fermi_level": {"−1.5 to 0 eV": 1.45, "−0.3 to 0 eV": 0.8, "0 to 0.3 eV": 0.9, "0 to 1.5 eV": 0.95}, "shares_at_the_fermi_level_percent": {"Zr 4d": 39, "Co 3d": 30, "Ni 3d": 17, "the rest": 14}, "states_at_the_fermi_level_per_eV_per_atom_of_its_element": {"Zr 4d": 0.82, "Co 3d": 0.63, "Ni 3d": 0.71}}, "structure": {"cell": {"a": 8.676, "b": 4.907, "c": 7.318, "beta": 105.98}, "sites": [["Zr", "8f", 0.1475, 0.1424, 0.1508], ["Co", "8f", 0.1349, 0.3622, 0.5024], ["Ni", "4e", 0, 0.6806, 0.25]], "relaxed_in": "r²SCAN", "starting_structure": "a calculated one from the Alexandria database"}, "ground_state": {"method": "r²SCAN", "program": "our DFT code", "energy_above_hull_meV_per_atom": 143, "magnetic_order": "antiferromagnetic"}, "notes_on_the_results": {"notes": ["Within 1.5 eV of the Fermi level the density of states, per eV and atom and averaged over about 0.1 eV, is highest (1.91) at −1.00 eV. Within 1.5 eV of the Fermi level it is lowest (0.78) at −0.15 eV."]}, "run_times": {"this_property": ["Our DFT code, r²SCAN single point with density of states (20 atoms, 175 k-points, 1,120-point k-mesh for the density of states, spin-polarised): 8.4 min on 16 vCPUs (Intel Xeon)."]}}